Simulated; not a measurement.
{"formula": "AgPbBiCl6", "space_group": "P-31c", "property": "refractive index and optical absorption", "method": {"name": "r²SCAN+rVV10 by independent particles, moved to HSE06's gap, without excitons, local fields, phonons or spin–orbit coupling", "program": "dft", "known_error": "In our tests on 54 crystals with direct gaps over 1.2 eV, it missed the refractive index measured below the gap by 3% on average, while Abbe numbers were about a quarter too high, and absorption near the edge was often only half the measured."}, "notes": ["If p, d or f levels of Pb and Bi form a band edge, spin–orbit coupling mixes them, which can brighten a weak or forbidden transition, though not one that parity forbids.", "The onsets share the error of HSE06's gap. In our tests on ten halides of Tl or Pb, HSE06 without spin–orbit coupling missed the measured gap by 0.3 eV on average, either way.", "In our tests on five halides of Tl or Pb, HSE06's gap with the coupling was 0.4 to 1.0 eV narrower than the measured one.", "Coordinates of k are in the reciprocal axes of the conventional cell.", "The remaining notes are on the crystal's structure and ground state.", "r²SCAN+rVV10 puts Cu's and Ag's filled d levels too high, so such a compound's gap is typically 1 to 2 eV too narrow, and can close.", "With spin–orbit coupling a gap in r²SCAN+rVV10 is usually too narrow, so it needn't be nearer the real one than the gap without."], "caution": "Some of these results are doubtful; see the notes after them.", "values": {"refractive_index_at_long_wavelengths": 2.07, "electronic_permittivity": 4.3, "refractive_index_at_589_nm": 2.16, "refractive_index_at_589_nm_by_polarisation": {"across c": 2.17, "along c": 2.15}, "birefringence_at_long_wavelengths": 0.015, "birefringence_at_589_nm": 0.014, "abbe_number": 16, "onset_of_direct_absorption_at_1_per_μm_eV": 3.76, "onset_above_band_gap_eV": 0.06, "onset_of_direct_absorption_at_10_per_μm_eV": 3.85, "direct_absorption_at_589_nm_per_μm": 0, "efficiency_of_an_ideal_solar_cell_0.5_μm_thick_by_direct_absorption_percent": 0.4}, "structure": {"cell": {"a": 6.9, "c": 12.506}, "sites": [["Ag", "2c", "1/3", "2/3", 0.25], ["Pb", "2b", 0, 0, 0], ["Bi", "2d", "2/3", "1/3", 0.25], ["Cl", "12i", 0.0011, 0.3504, 0.6268]], "relaxed_in": "r²SCAN+rVV10", "starting_structure": "a calculated one from the Alexandria database"}, "ground_state": {"method": "r²SCAN+rVV10", "program": "dft", "energy_above_hull_meV_per_atom": 32, "magnetic_order": "none"}, "notes_on_the_results": {"notes": ["Every transition is moved up by 0.68 eV, which makes the least direct gap 3.71 eV, as in HSE06. That is also its band gap.", "The transition across r²SCAN+rVV10's least direct gap, at a point near k = (0.44, −0.21, 0.38), is weak: its Kane energy 2|p|²/m is 0.01 eV, as a mean over polarisations (0.02 across c and 0.00 along c). The first transition at that point whose mean Kane energy is 1 eV or more lies 0.86 eV higher.", "The polarisations' onsets lie close together: their spread, from where one reaches 1 per μm to where all do, is 0.04 eV.", "Up to 11 eV, the mean ε₂, smoothed by 0.1 eV, has a peak of 7.0 at 6.3 eV.", "Spin–orbit coupling, which is left out, narrows the least direct gap by 1.25 eV, and may move the onsets by as much. The Abbe number would be lower, with the edge so near to blue light. A solar cell's efficiency could be far from this one."]}, "run_times": {"this_property": ["HSE06 single point with band energies (18 atoms, 32 k-points, bands at 3 k-points): 63 s on 16 vCPUs (Intel Xeon).", "r²SCAN+rVV10 single point with independent-particle optics (18 atoms, 48 k-points, 181 bands, k·p interpolation between the k-points): 33 s on 4 vCPUs (AMD EPYC).", "r²SCAN+rVV10 single point with independent-particle optics (18 atoms, 48 k-points, 1 k-point for the optics, 39 empty bands): 21 s on 4 vCPUs (AMD EPYC).", "Together these used 20 vCPU-minutes."]}}